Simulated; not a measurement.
{"fragment": "NH2NH", "formula": "H3N2", "covered_by": "acac*, 5 in the cell, or 3.1 a nm²", "abbreviations": {"acac": "acetylacetonate, C5H7O2"}, "face": "Ir(111)", "about": "Part of a network of reactions for the thermal atomic layer deposition of Ir on itself. The slab was cut from the crystal at rev-vdW-DF2's lattice (a = 3.859 Å), and is 11.1 Å thick, with its lowest 67% of atoms held. In rev-vdW-DF2's tests of this slab with Cl, CO and an adatom, a finer k-mesh than the energies' moved an energy of adsorption by up to 0.02 eV (1.0%), a wider cell (where the site was the same) by 0.05 eV (2.3%), and more held layers by 0.06 eV (2.9%), where the percentages are of those energies' mean size.", "method": "Plane-wave PAW DFT in our DFT code. rev-vdW-DF2 made the structures and vibrations, from starts that learned potentials proposed, and r²SCAN+rVV10, optB88-vdW and RPBE are single points on those structures. optB88-vdW is close kin to rev-vdW-DF2, so their agreement shows little. RPBE has no dispersion, so it binds large fragments too weakly, to the slab and to each other. A star marks what is adsorbed. Energies are electronic, with no zero-point energy unless they say so. PET-MAD ran with D3 dispersion. The slab is Ir150, with its lowest 100 atoms held, in a cell of 1.61 nm² by 30 Å, with a dipole correction. Its k-mesh is 2×2 shifted for structures and 3×3 shifted for energies, which are extrapolated from a Gaussian smearing of 0.2 eV. Each energy had a search for lower electronic states. rev-vdW-DF2's also tested for a magnet, and the other methods have spin only where it found one. In a bond or a structure the slab's atoms are marked (s) and the layer's (l), and z is from the slab's highest atom under the layer alone. Atoms count as bonded within 1.22 times the sum of their covalent radii plus 0.1 Å, and hollows of different stacking aren't told apart. Wavenumbers are with the slab held still, so by the reduced mass the stretch of a bond to one of its atoms is too low, by up to about half where that atom is much the lighter. The layer is held still too, so the stretch of a heavy atom's bond to one of its light atoms can be several times too low. The layer's copies are spectators, and whatever the equation names is added to them. Every structure has that same count, which stay whole on the slab but are arranged anew, and its energy is taken against the layer alone, as its own search arranged it, which needn't be the lowest way. What is added can squeeze the spectators into the rest of a small cell, which can cost more than on a wide face at this coverage. Only a metal atom that is added, bare or in a complex, may bond to spectators, and not if one of its ligands is their like. Any other bond to one counts as another species, and so as another step. Whether such a layer would form, or last at a process's temperature, isn't tested here.", "the_layer_alone_in_rev-vdW-DF2": {"copies_by_their_bonds": {"C to 1 Ir; O to 1 Ir (×2)": 3, "C to 1 Ir (×2); O to 1 Ir (×2)": 2}}, "known_errors": ["Against 9 binding energies of H, O and small molecules on Ru, Rh and Ir, derived from measurements, the mean absolute error was 0.33 eV (29% of the mean size) in rev-vdW-DF2, 0.49 (43%) in r²SCAN+rVV10, 0.33 (29%) in optB88-vdW and 0.29 (25%) in RPBE. In rev-vdW-DF2, all of them were too strong. RPBE's error is mostly that of NH₃ and two alkanes, which it binds too weakly or not at all. In rev-vdW-DF2, 7 differences between them of over 0.2 eV (0.61 on average) were 25% off, and 100% had the right sign. So rev-vdW-DF2 missed our pass mark (0.2 eV and 25%, with differences under 50% off and 85% right in sign). Trends between faces are barely tested. No measured case had a halogen, a precursor or a large ligand, or was on Mo or a compound.", "That check is of clean faces. Among spectators only two values were checked, water's binding among O on Ru and CO's barrier to burning among O on Rh (with 0.44 of a layer, against the measured 0.5), and the mean absolute error was 0.18 eV (20% of the mean size) in rev-vdW-DF2, 0.33 (37%) in r²SCAN+rVV10, 0.18 (21%) in optB88-vdW and 0.27 (30%) in RPBE. These are too few for a pass.", "A lower arrangement may exist. A fragment that is no step's reactant has seldom had such a start.", "Of 161 random states and tops on covered faces, a search twice as long from another seed found one lower by over 0.1 eV for 29 (18%), by 1.12 eV at most, and only a higher one for 25. It found one for 1 of the 2 that had none.", "In 14 random cases with no spin in the narrower cells, VASP's r²SCAN+rVV10 gave the saddles' heights over their two ends within 0.008 eV of this program's on average (1.0% of their mean size), and 0.04 eV at worst."], "search": "The learned potential PET-MAD relaxed 73 starts, and then 48 changes to the lowest. Some were set aside, as it bonded to a spectator (4 starts); a spectator broke up (1 start). Another learned potential relaxed the lowest again. DFT relaxed 4 of the proposed structures.", "reaction": "2 NH3(g) → NH2NH* + 1.5 H2(g)", "its_energy_eV": {"covered": {"rev-vdW-DF2": 1.04, "r²SCAN+rVV10": 1.04, "optB88-vdW": 1.1, "RPBE": 2.23, "range": "1.19 eV, 88% of their mean size (0.06 eV without RPBE)", "signs": "agree"}, "clean": {"rev-vdW-DF2": 0.34, "r²SCAN+rVV10": 0.27, "optB88-vdW": 0.41, "RPBE": 1.41}}, "rise_from_the_clean_face_eV": {"rev-vdW-DF2": 0.69, "r²SCAN+rVV10": 0.77, "optB88-vdW": 0.69, "RPBE": 0.82, "range": "0.13 eV, 18% of their mean size (0.08 eV without RPBE)", "signs": "agree"}, "in_rev-vdW-DF2": {"bonded": "N to 2 Ir; N to 1 Ir", "bonded_on_the_clean_face": "N to 2 Ir; N to 1 Ir", "bonds_to_the_slab_Å": {"N1–Ir(s)": [2.1, 2.13], "N3–Ir(s)": [2.14]}, "own_bonds_Å": {"N1–H2": 1.03, "N1–N3": 1.45, "N3–H4": 1.03, "N3–H5": 1.04}, "bader_charge_e": -0.12, "bader_charges_e": {"N1": -0.66, "H2": 0.4, "N3": -0.68, "H4": 0.38, "H5": 0.44}, "work_function_eV": {"the_layer_alone": 3.24, "with_it": 3.15}, "wavenumbers_cm-1": "262 287 379 418 525 740 778 893 1081 1232 1287 1532 3154 3258 3351", "to_the_nearest_spectators_Å": ["H5–O(l) 1.83", "H4–H(l) 2.07", "H2–O(l) 2.52"], "structure_Å": "N1 0.00 0.00 1.49; H2 -0.61 -0.21 2.29; N3 1.20 0.73 1.84; H4 1.84 0.16 2.40; H5 0.94 1.63 2.29; Ir(s) 0.44 -1.33 -0.11; Ir(s) -0.88 0.99 -0.14; Ir(s) 1.89 1.05 -0.16; O(l) 0.28 3.30 1.99; H(l) 3.68 -0.78 2.52; O(l) -3.03 -0.24 2.99"}, "notes": ["Some of the clean face's values are from a cell of another width."], "run_times": ["a search for a fragment's layers with the learned potential PET-MAD (276 atoms): 7,503 s on 16 vCPUs (AMD EPYC).", "anneals by molecular dynamics, and relaxations with a learned potential, and not DFT (220 atoms): 168 s on one shared H100.", "relaxations with a learned potential, and not DFT, 2 runs (220 to 225 atoms): 5 s each on one shared H100.", "rev-vdW-DF2 relaxation of a slab in our DFT code, 9 runs (220 to 225 atoms): 433 to 1,877 s each on 16 vCPUs (AMD EPYC, Intel Xeon).", "a run of our DFT code that needed more memory (220 atoms): 724 s on 32 vCPUs (AMD EPYC).", "rev-vdW-DF2 single point on a slab in our DFT code, with a search for lower electronic states (220 atoms): 925 s on 60 vCPUs (Intel Xeon).", "a search for a fragment's poses with the learned potential PET-MAD (155 atoms): 310 s on 16 vCPUs (Intel Xeon).", "a search for a fragment's poses among spectators with the learned potential PET-MAD (225 atoms): 2,369 s on 16 vCPUs (AMD EPYC).", "rev-vdW-DF2 single point on a slab in our DFT code, with a search for lower electronic states, 2 runs (220 to 225 atoms): 1,607 to 3,268 s each on 32 vCPUs (Intel Xeon).", "r²SCAN+rVV10 single point on a slab in our DFT code, with a search for lower electronic states, 2 runs (220 to 225 atoms): 532 to 534 s each on 32 vCPUs (AMD EPYC).", "optB88-vdW single point on a slab in our DFT code, with a search for lower electronic states, 2 runs (220 to 225 atoms): 193 to 315 s each on 32 vCPUs (Intel Xeon).", "RPBE single point on a slab in our DFT code, with a search for lower electronic states, 2 runs (220 to 225 atoms): 128 to 211 s each on 32 vCPUs (AMD EPYC).", "rev-vdW-DF2 single point on a slab in our DFT code, with a search for lower electronic states (220 atoms): 176 s on 16 vCPUs (AMD EPYC).", "rev-vdW-DF2 force constants of an adsorbate by finite differences in our DFT code (225 atoms): 1,924 s on 16 vCPUs (Intel Xeon)."]}